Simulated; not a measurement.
{"formula": "La4PtAl", "space_group": "P2_1/m", "property": "electric field gradients and quadrupole couplings", "method": {"name": "r²SCAN", "program": "dft", "known_error": "These runs use's own PAW data, which differ from the ground state's."}, "notes": ["The gradients are for atoms at rest. Vzz is the tensor's principal value of largest size. A coupling is the size of eQVzz/h, for the isotope's tabulated quadrupole moment Q (Stone, IAEA, INDC(NDS)-0833, 2021). A site's number counts its element's sites in the structure's order.", "Spin–orbit coupling is left out, which can move the gradients at and beside Pt. In our tests it moved some heavy elements' by next to nothing, and Bi's in Bi₂Se₃ by over half.", "At La1, La2, La3 and Al, a coarser mesh of k-points may change the gradient by up to a quarter, or by 0.04 × 10²¹ V/m² where it is small.", "We haven't compared a gradient at Pt with measurement, so the known error doesn't cover it."], "values": {"sites": {"La1": {"Vzz_1e21_V_per_m2": 4.95, "asymmetry": 0.05, "isotope": "139La", "quadrupole_coupling_size_MHz": 24.6, "highest_NQR_line_MHz": 5.28}, "La2": {"Vzz_1e21_V_per_m2": 4.05, "asymmetry": 0.5, "isotope": "139La", "quadrupole_coupling_size_MHz": 20.1, "highest_NQR_line_MHz": 4.2}, "La3": {"Vzz_1e21_V_per_m2": 9.19, "asymmetry": 0.68, "isotope": "139La", "quadrupole_coupling_size_MHz": 45.8, "highest_NQR_line_MHz": 9.33}, "Pt": {"Vzz_1e21_V_per_m2": -27.1, "asymmetry": 0.8, "Vzz_axis": "along b"}, "Al": {"Vzz_1e21_V_per_m2": 0.66, "asymmetry": 0.62, "isotope": "27Al", "quadrupole_coupling_size_MHz": 2.33, "highest_NQR_line_MHz": 0.657}}}, "structure": {"cell": {"a": 5.546, "b": 7.376, "c": 8.788, "beta": 98.73}, "sites": [["La", "2e", 0.1679, 0.25, 0.0485], ["La", "2e", 0.7843, 0.25, 0.6207], ["La", "4f", 0.3258, 0.5225, 0.734], ["Pt", "2e", 0.6634, 0.25, 0.9399], ["Al", "2e", 0.2337, 0.25, 0.4183]], "relaxed_in": "r²SCAN", "starting_structure": "a calculated one from the Alexandria database"}, "ground_state": {"method": "r²SCAN", "program": "dft", "energy_above_hull_meV_per_atom": 78, "magnetic_order": "none"}, "notes_on_the_results": {"notes": ["By Löwdin's projections in the DFT code, Pt's d orbitals hold 8.94 electrons, and dxy + dx²−y² − (dxz + dyz)/2 − dz² is −0.08, with z along the axis of Vzz. These counts move charge from anions to cations, so they compare only between sites with like neighbours, and to about 0.03 electron. A positive imbalance makes Vzz more positive, but uneven p orbitals, which aren't counted, often outweigh it.", "The gradient at Pt is what is left of large parts that cancel."]}, "run_times": {"this_property": ["r²SCAN single point with electric field gradients (12 atoms, 540 k-points): 4.5 min on 4 vCPUs (Intel Xeon).", "r²SCAN single point with electric field gradients on a coarser k-mesh as a check (12 atoms, 270 k-points): 55 s on 4 vCPUs (Intel Xeon).", "r²SCAN single point (12 atoms, 270 k-points): 44 s on 16 vCPUs (Intel Xeon).", "Together these used 33 vCPU-minutes."]}}